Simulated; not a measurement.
{"formula": "CrPd5Ag2", "space_group": "I4/mmm", "property": "Bader charges", "method": {"name": "r²SCAN, with Bader's analysis of the density", "program": "our DFT code", "known_error": "In our tests on over 100 crystals, our DFT code's and VASP's mean charges of an element differed by 0.01 e in the median, and by about 0.3 e at most, in perchlorates, where our DFT code's match a calculation with all the electrons."}, "notes": ["A Bader charge is not an oxidation state: in a salt it's usually smaller, and in an alloy it also counts how the atoms share the space.", "Our own script averages the atoms' charges, and gives any maximum of the density on a bond between two like atoms of a non-metal or metalloid to those atoms.", "Electrons between the atoms, as in an electride, count as an atom's unless the density has a maximum there.", "The remaining notes are on the crystal's structure and ground state.", "r²SCAN puts the magnetic metals Cr, Fe and Co too low in energy beside many of their compounds, so one that has been made can seem unstable, most of all where that element is among its competing phases.", "r²SCAN can give a metal moments that are too large, or that the real one lacks, and can choose the wrong order."], "structure": {"cell": {"a": 3.942, "c": 15.829}, "sites": [["Cr", "2a", 0, 0, 0], ["Pd", "2b", 0, 0, 0.5], ["Pd", "8g", 0, 0.5, 0.1198], ["Ag", "4e", 0, 0, 0.2503]], "relaxed_in": "r²SCAN", "starting_structure": "a calculated one from the Alexandria database"}, "values": {"mean_charges_e": {"Cr": 1.04, "Pd": -0.25, "Ag": 0.11}, "mean_basin_volumes_Å3": {"Cr": 10.7, "Pd": 16.2, "Ag": 15.6}}, "ground_state": {"method": "r²SCAN", "program": "our DFT code", "energy_above_hull_meV_per_atom": 11, "magnetic_order": "antiferromagnetic"}, "run_times": {"this_property": ["Our DFT code, r²SCAN single point with Bader charges (16 atoms, 420 k-points, spin-polarised): 74 s on 16 vCPUs (AMD EPYC)."]}}